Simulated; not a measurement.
{"formula": "PdPt3Al4", "space_group": "R3", "property": "plasma frequency and Fermi velocity", "method": {"name": "r²SCAN", "program": "The DFT code and BoltzTraP2 26.3.1", "known_error": "In our tests on 28 metals, its plasma frequencies missed the measured ones by 13% in the median and were mostly too high, most of all in the magnets Fe and FeSn, at 1.7 and 2.6 times the measured."}, "notes": ["BoltzTraP2 interpolated the bands from 892 irreducible k-points. The sums over the Fermi surface are at 300 K, without spin–orbit coupling. The plasma frequency is Drude's, unscreened. All electrons are taken to have one mean free path λ, which isn't calculated. Correlations that make electrons heavier are left out."], "values": {"plasma_frequency_eV": 3.01, "rms_fermi_velocity_1e5_m_per_s": 5.36, "resistivity_times_mean_free_path_1e-16_ohm_m2": 31.2, "lowest_plasma_frequency_eV": 2.81, "highest_plasma_frequency_eV": 3.1, "resistivity_times_mean_free_path_along_best_axis_1e-16_ohm_m2": 29.4, "resistivity_times_mean_free_path_along_worst_axis_1e-16_ohm_m2": 35.4}, "structure": {"cell": {"a": 6.876, "c": 8.482}, "sites": [["Pd", "3a", 0, 0, 0], ["Pt", "9b", 0.036, 0.7659, 0.4628], ["Al", "3a", 0, 0, 0.6915], ["Al", "9b", 0.1026, 0.3952, 0.8998]], "relaxed_in": "r²SCAN", "starting_structure": "a calculated one from the Open Quantum Materials Database"}, "ground_state": {"method": "r²SCAN", "program": "dft", "energy_above_hull_meV_per_atom": 0, "magnetic_order": "none"}, "notes_on_the_results": {"notes": ["The plasma frequency is 3.10 eV in the ab plane and 2.81 along c, with a root mean square of 3.01. On their own k-mesh, these sums have 0.17 states per eV and atom at the Fermi level.", "The resistivity times λ is 29.4 × 10⁻¹⁶ Ω m² in the ab plane and 35.4 along c, with a harmonic mean of 31.2."]}, "run_times": {"this_property": ["r²SCAN single point with band energies (8 atoms, 432 k-points, bands at 120 k-points): 27 s on 4 vCPUs (AMD EPYC).", "r²SCAN single point with band energies, 4 runs (8 atoms, 432 k-points): from 12 s (bands at 320 k-points) to 23 s (bands at 892 k-points) on 16 vCPUs (AMD EPYC), summing to 63 s.", "BoltzTraP2, band interpolation and Boltzmann transport, 3 runs (8 atoms, 4 bands): from 5 s (120 irreducible k-points) to 7 s (892 irreducible k-points) on 4 vCPUs (AMD EPYC), summing to 17 s.", "Together these used 20 vCPU-minutes."]}}